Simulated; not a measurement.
{"formula": "Cs2Ag2SrBr6", "space_group": "C2/m", "property": "refractive index and optical absorption", "method": {"name": "r²SCAN+rVV10 by independent particles, moved to HSE06's gap, without excitons, local fields, phonons or spin–orbit coupling", "program": "dft", "known_error": "In our tests on 54 crystals with direct gaps over 1.2 eV, it missed the refractive index measured below the gap by 3% on average, while Abbe numbers were about a quarter too high, and absorption near the edge was often only half the measured."}, "notes": ["The onsets share the error of HSE06's gap. In our tests on 80 compounds of Cu or Ag, HSE06 missed the measured gap by 0.35 eV on average, and was usually too narrow.", "The remaining notes are on the crystal's structure and ground state.", "r²SCAN+rVV10 puts Cu's and Ag's filled d levels too high, so such a compound's gap is typically 1 to 2 eV too narrow, and can close."], "structure": {"cell": {"a": 14.897, "b": 7.906, "c": 7.883, "beta": 119.3}, "sites": [["Cs", "4i", 0.243, 0, 0.7044], ["Ag", "4i", 0.4258, 0, 0.302], ["Sr", "2a", 0, 0, 0], ["Br", "4i", 0.2294, 0, 0.1523], ["Br", "8j", 0.0513, 0.2559, 0.315]], "relaxed_in": "r²SCAN+rVV10", "starting_structure": "a calculated one from the Alexandria database"}, "values": {"refractive_index_at_long_wavelengths": 1.77, "electronic_permittivity": 3.15, "refractive_index_at_589_nm": 1.81, "refractive_index_at_589_nm_by_polarisation": {"at 13° from c": 1.78, "along b": 1.81, "at 16° from a": 1.85}, "birefringence_at_long_wavelengths": 0.063, "birefringence_at_589_nm": 0.07, "abbe_number": 28, "onset_of_direct_absorption_at_1_per_μm_eV": 4.09, "onset_above_band_gap_eV": 0.28, "onset_of_direct_absorption_at_10_per_μm_eV": 4.83, "direct_absorption_at_589_nm_per_μm": 0, "efficiency_of_an_ideal_solar_cell_0.5_μm_thick_by_direct_absorption_percent": 0.0}, "ground_state": {"method": "r²SCAN+rVV10", "program": "dft", "energy_above_hull_meV_per_atom": 65, "magnetic_order": "none"}, "notes_on_the_results": {"notes": ["Every transition is moved up by 0.79 eV, which makes the least direct gap 3.97 eV, as in HSE06. The band gap in HSE06 is 3.81 eV, and without phonons nothing is absorbed between the two.", "The transition across r²SCAN+rVV10's least direct gap, at Γ, is forbidden or nearly so: its Kane energy 2|p|²/m is under 0.01 eV. The first transition at that point whose mean Kane energy is 1 eV or more lies 0.07 eV higher.", "Some polarisation reaches 1 per μm at 4.03 eV, and at 4.55 eV all of them do, a spread of 0.52 eV. The first polarisation lies along b and the last nearly perpendicular to the ab plane, 90° apart.", "Up to 11 eV, the mean ε₂, smoothed by 0.1 eV, has peaks of 1.5 at 5.5 eV and 4.8 at 7.7 eV."]}, "run_times": {"this_property": ["HSE06 single point with band energies (11 atoms, 16 k-points, bands at 3 k-points): 17 s on 16 vCPUs (Intel Xeon).", "r²SCAN+rVV10 single point with independent-particle optics (11 atoms, 48 k-points, 24-point k-mesh for the optics, 128 bands, k·p interpolation between the k-points): 2.3 min on 4 vCPUs (Intel Xeon).", "r²SCAN+rVV10 single point with independent-particle optics (11 atoms, 48 k-points, 1 k-point for the optics, 33 empty bands): 53 s on 4 vCPUs (Intel Xeon).", "Together these used 17 vCPU-minutes."]}}